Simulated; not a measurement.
{"film": "Ru", "face": "Ru(0001)", "precursor": "Ru(EtCp)2", "co_reactants": ["CH3CH(CH3)OH"], "abbreviations": {"EtCpH": "1-ethylcyclopentadiene, C7H10", "EtCp": "ethylcyclopentadienyl, C7H9"}, "about": "A calculated cycle of thermal atomic layer deposition (ALD), in growth on one face of the film itself, so it says nothing of nucleation on another material. Its values are calculated, and use a measurement only where they say so. The precursor and the process may never have been tried, and volatility wasn't calculated. * marks an adsorbed species, (g) a gas and (s) a solid. Formulas show which atoms are joined, and no multiple bonds.", "caveat": "In rev-vdW-DF2's tests of this slab with Cl, CO and an adatom, a finer k-mesh than the energies' moved an energy of adsorption by up to 0.01 eV (0.5%), a wider cell (where the site was the same) by 0.01 eV (0.6%), and more held layers by 0.07 eV (3.3%), where the percentages are of those energies' mean size.", "series": ["Thermal ALD on Ru(0001) with CH3CH(CH3)OH, in which the metal's precursor changes", "Thermal ALD on Ru(0001) from Ru(EtCp)2, in which the co-reactant changes", "Thermal ALD from Ru(EtCp)2 and CH3CH(CH3)OH, in which the film or its face changes"], "conditions": "Ru(EtCp)2 at 10 Pa for 2 s, then CH3CH(CH3)OH at 100 Pa for 10 s, each followed by 5 s in vacuum.", "method": {"slab": "The slab was cut from the crystal at rev-vdW-DF2's lattice (a = 2.711, c = 4.276 Å), and is 6.4 Å thick, with its lowest 50% of atoms held.", "dft": "Plane-wave PAW DFT in our DFT code. Each adsorbed fragment and each step was calculated alone on a slab about 11 to 14 Å wide. Learned potentials proposed poses and paths, and rev-vdW-DF2 gave the structures and the adsorbates' harmonic vibrations. r²SCAN+rVV10, optB88-vdW and RPBE are single points on those. optB88-vdW is close kin to rev-vdW-DF2, so their agreement shows little. RPBE has no dispersion, and can leave a molecule unbound on those structures, which acts as a false barrier to its landing, so its kinetics means little for bulky precursors.", "network": "The steps were listed by rule: the loss of each ligand, the scissions of small fragments, chosen transfers of H and of ligands, and the ways to volatile products. A step outside that list may be faster. A metal complex or silane that any of our cycles doses is taken only in the pose in which it lands, even where a step makes it on the face. Some have a form that is lower by 0.2 to about 2 eV, so such a step can be far too slow. A larger ligand breaks down only by the one or two routes that a rough search with the learned potential PET-MAD found easiest, and takes H in one order. That choice matters: for one Ru precursor, adding other cycles' carbon fragments cut the growth 7 to 600 times, and the precursor's own deposition thousands of times.", "rates": "Harmonic transition-state theory, on the adsorbates' own modes less a saddle's lowest, with those under 50 cm⁻¹ raised to that, and ideal gases with their full entropy. There's no tunnelling, and equivalent paths count once. Diffusion and a molecule's landing in its adsorbed state are assumed to have no barrier. An atom joins or leaves a solid, with no barrier, as a bare adatom. On a flat face a lone one usually lies well above the solid, so the last ligand may leave more easily at a real step or island. A metal atom can also do so with one of the face's O, as at a kink, and in a further run with one halogen. Either can give etching, which may or may not be real. Where DFT's layers of a compound film's own elements, or of Al or Zn, gather into islands, atoms also pass straight between those and the solids, which can speed etching as well as growth, though a step's values are a lone adatom's. Other atoms first have to leave theirs.", "simulation": "Our own mean-field rate equations, with 15 sites a nm² and nothing fitted to measurements, ran from the clean face for up to 100 cycles. Residues can go on building up for thousands, so even a growth that isn't marked as still changing may later fall, or stop. By-products never return, one with a metal, Si or B but no C or H leaves no faster than its vapour pressure in that functional allows (where it isn't also a reactant, and the calculated solids and 100 Pa of O2 can make it up; RPBE's is often many powers of ten above the others', and can give false etching), and the face keeps its structure. In a cycle, residues stay on top and block the face, and a solid that their chemical potentials favour is only noted. The precursor was also run by itself, on the steps that all its cycles on this face share, and once more with its metal's carbides, nitrides, oxides and phosphides free to grow and one atomic layer of the film within reach. Any carbon of its own can also become graphite, with no barrier, in a third such run, and in no other. In those three its own O, and its N except on a nitride, are crowded as its other fragments are. No other solid has a surface of its own, so the model can miss the growth of an oxide that ends a real window. The cycles ended sooner only where they repeated exactly, or were very slow to integrate. Any others are marked as still changing if their deposit varied by over 5% plus 0.005 atoms a nm² in the last 30, unless they swing. A swing's mean can depend on the time steps. Bare foreign adatoms that are under 1e-20 a site name no solid, unless the face also holds islands of them, or bare carbon chains.", "crowding": "A fragment's binding weakens as in DFT's layers of it, or of one with the same two or more atoms other than H, and steeply beyond the densest, which a small cell can make too sharp for a large ligand. Any other, and NH3, is raised by the layer's spreading pressure times its van der Waals footprint, and if it's volatile by at most its binding. Any attraction in DFT's layers is left out, unless single atoms gather into islands. A gas with a calculated vapour pressure counts as volatile above 1e-4 Pa, a sharp switch that can itself start or stop the growth. Only this cycle's own layers lend their curves, so another cycle on this face may crowd the same fragment differently. A molecule that may lie on top of the layer takes almost no room, so one that evaporates slowly can pile up past a layer. A metal complex's saddle is raised as its reactants are, and any other by the mean of its two sides. There are no hydrogen bonds between unlike species, so NH3 and H2O are hindered too much. In 5678 of our rev-vdW-DF2 calculations of a fragment or a saddle in a layer of another, made after this rule was chosen, the mean rise was 0.52 eV, and 0.80 eV by this rule, whose mean error was 0.50 eV (77% of the rises' mean size). 40% of those layers were of O, CO, Cl or F, and 75% on pure metals. A full layer can jam, since a step's products need their whole size in it, which can give a false lack of growth. Growth can be very sensitive to those sizes: making one residue 7% smaller cut one cycle's a hundredfold, and giving fragments that differ only in H their own sizes, in place of one, moved some onsets by over 200 K, in several functionals alike. The model also assumes that H crowds only H, that bare metal atoms crowd only each other, that a co-reactant's own O, N, halogen, Si, B, Al or Zn species crowd only each other (but for O beside a halide or oxide precursor), and that all the rest crowd each other. In DFT's layers those groups do crowd each other. The assumption stands in for a real layer's defects and for reactions on top of it, so the groups' amounts can add up to more than a real face holds. One further run has a single group. Where a layer was calculated in two cells, and its lone fragment binds more strongly in the wider one than in the narrower, that gain is left out, as is any smaller repulsion."}, "checks_against_measurements": ["This model missed our pass mark against published processes (70% of each outcome right, and temperatures within 50 K, better than guessing their median and 75% in order). So did an earlier version, whose cases guided its changes. It ran at its own doses, on flat faces, and is fitted to no case, but wasn't built blind to any. Growth counted, self-limited or not, at any temperature that the paper tried, unless one foreign solid stayed favoured. The figures are rev-vdW-DF2's. Its new cases are too few for a pass. Of 6 processes that grew the metal, it grew it in 3, but all of those are just old cases with one more dose. In 6 that grew an oxide or a nitride, it grew no metal, but nothing else either. For 7 precursors, its temperatures of decomposition were a mean 219 K from the published ones (42% of the absolute temperature; +162 K with its sign), or 120 K (23%; +40 K) if their carbon can become graphite, against 85 K for guessing their median. Many of the published ones are only upper bounds, and one is disputed. On the old cases, which are no test of the changes, it grew the metal in 19 of the 24 that did (RPBE in 4, and rev-vdW-DF2 in 2 if every adsorbate crowds every other), and wrongly in 3 of the 11 that didn't. It was off by 78 K (16%; +58 K) in 18 lowest reported temperatures of growth, against 47 K for guessing, and by 267 K (50%; +255 K) in 8 of decomposition, or 126 K (24%; +37 K) with graphite, against 86 K. Temperatures outside 50 to 650 °C count as those ends, and without graphite 9 of the 15 precursors didn't decompose below 650 °C. Most of the processes that grew the metal burn the ligands of Ru, Rh or Ir, and none confirms the model's growth from a chloride, or of a silicide or an aluminide.", "Against the tabulated enthalpies of 26 whole reactions of 12 precursors (halides, carbonyls and RuO₄), for each molecule of precursor, the mean absolute error was 1.57 eV (47% of the mean size) in rev-vdW-DF2, 1.59 (47%) in r²SCAN+rVV10, 1.94 (57%) in optB88-vdW and 1.76 (52%) in RPBE. Every one was too far uphill in every method, so the methods' spread doesn't show this error. VASP repeated three of them in all but RPBE, and was a further 0.05 to 0.36 eV uphill (2% to 13% of the error). In rev-vdW-DF2, 93 differences between them of over 0.3 eV (5.1 on average) were 15% off, and 95% had the right sign. So rev-vdW-DF2 missed our pass mark (0.5 eV and 15%). For 3 that burn two precursors' ligands, the mean absolute error was 5.53 eV (8.9% of the mean size) in rev-vdW-DF2, 4.46 (7.1%) in r²SCAN+rVV10, 5.67 (9.1%) in optB88-vdW and 4.88 (7.8%) in RPBE. So rev-vdW-DF2 missed our pass mark (the same).", "Against 15 barriers of small molecules on Ru, Rh, Ir and NiAl, derived from measurements (three are those of functionals that match molecular beams, one of them RPBE), the mean absolute error was 0.41 eV (46% of the mean size) in rev-vdW-DF2, 0.50 (55%) in r²SCAN+rVV10, 0.35 (39%) in optB88-vdW and 0.16 (18%) in RPBE. On average rev-vdW-DF2 put the 7 from the gas 0.56 eV (77%) too low, the 5 splittings on the surface 0.29 eV (31%) too low and the 3 recombinations 0.28 eV (22%) too high. In rev-vdW-DF2, 29 differences between them of over 0.2 eV (0.87 on average) were 58% off, and 86% had the right sign. So rev-vdW-DF2 missed our pass mark (0.2 eV and 25%, with differences under 50% off and 85% right in sign). RPBE met it. Trends between faces are barely tested. No measured case had a halogen, a precursor or a large ligand, or was on Mo or a silicide.", "Against 9 binding energies of H, O and small molecules on Ru, Rh and Ir, derived from measurements, the mean absolute error was 0.33 eV (29% of the mean size) in rev-vdW-DF2, 0.49 (43%) in r²SCAN+rVV10, 0.33 (29%) in optB88-vdW and 0.29 (25%) in RPBE. In rev-vdW-DF2, all of them were too strong. RPBE's error is mostly that of NH₃ and two alkanes, which it binds too weakly or not at all. In rev-vdW-DF2, 7 differences between them of over 0.2 eV (0.61 on average) were 25% off, and 100% had the right sign. So rev-vdW-DF2 missed our pass mark (0.2 eV and 25%, with differences under 50% off and 85% right in sign). Trends between faces are barely tested. No measured case had a halogen, a precursor or a large ligand, or was on Mo or a compound."], "this_network": {"fragments": 84, "steps": {"with a saddle": 109, "with no saddle on their lowest proposed path": 3, "with an estimated top": 1}, "layers": 11}, "how_steps_are_given": "Each functional's list is the reaction energy and the barrier (electronic, in eV), and log10 of the rate constant per second at 200, 300 and 400 °C. All are for the bare face, and count from reactants that lie apart, so crowding changes them. A rate is the constant times each reactant's coverage, and a landing's is for one site at its dose's pressure. The bonds and the prefactor are rev-vdW-DF2's, and the prefactor goes with the electronic barrier at 300 °C. The lists of fastest steps rank only scissions, chosen transfers and desorption, and not additions or most other reverse steps, which may be faster.", "cycle": {"simulation": "rev-vdW-DF2's at 400 °C", "outcome": "no growth of Ru, with solid C favoured", "route": "A closed route for one unit of film, which doesn't run at any useful rate. It's pieced together from the commonest steps in any of that simulation's cycles, with a preference for taking up a co-reactant and for ordinary by-products.", "net": {"reaction": "Ru(EtCp)2(g) + 1/3 CH3CH(CH3)OH(g) → Ru(s) + 1/3 CH3C(CH3)O(g) + 14/3 CH3CCH(g)", "electronic energy, and free energy at 200, 300 and 400 °C with each gas at 1 bar, in eV": {"rev-vdW-DF2": [8.68, 4.8, 4.08, 3.36], "r²SCAN+rVV10": [9.21, 5.32, 4.6, 3.89], "optB88-vdW": [8.37, 4.49, 3.77, 3.05], "RPBE": [7.39, 3.5, 2.78, 2.07]}, "agreement": "The functionals agree on the sign at 300 °C, where they differ by up to 1.82 eV, or 48% of its mean size.", "by_other_methods": {"about": "Enthalpy at 298 K, partly from measurement. The gases and the solid's free atoms are in each method, in Gaussians, with rev-vdW-DF2's vibrations. The atoms condense by their elements' measured enthalpies of sublimation (CRC Handbook, 2000), and a compound forms from its elements in rev-vdW-DF2. It has no spin–orbit coupling, whose lowering of a heavy atom would put deposition further downhill. No rate or simulation uses it. Against the tabulated enthalpies of 12 reductions of gaseous halides and oxides by H₂, the mean absolute error was 0.46 eV (20% of the mean size) in ωB97M-V, 0.55 (23%) in ωB97M(2) and 0.35 (15%) in CCSD(T). So ωB97M-V missed our pass mark (0.5 eV and 15%). On the 26 reactions by which the slabs' methods were checked, the mean absolute error was 0.72 eV (21% of the mean size) in ωB97M-V, 0.85 (25%) in ωB97M(2) and 0.32 (9.4%) in CCSD(T). On the 3 that burn ligands, the mean absolute error was 1.68 eV (2.7% of the mean size) in ωB97M-V, 1.68 (2.7%) in ωB97M(2) and 0.32 (2.1%) in CCSD(T) (on the 1 that gave a value). No scored case had Rh or Ir.", "enthalpy_at_25_°C_eV": {"CCSD(T)": 8.21, "ωB97M-V": 8.01, "ωB97M(2)": 8.67}}}, "doses": [{"dose": "Ru(EtCp)2", "sum": "Ru(EtCp)2(g) + 22 CCHC* → Ru(s) + 20 CCHCHC*", "steps": [{"step": "Ru(EtCp)2(g) → Ru(EtCp)2*", "rev-vdW-DF2": [-1.45, 0.0, 3.7, 3.6, 3.6], "r²SCAN+rVV10": [-1.83, 0.0, 3.7, 3.6, 3.6], "optB88-vdW": [-1.45, 0.0, 3.7, 3.6, 3.6], "RPBE": [0.58, 0.58, -7.1, -5.9, -5.1]}, {"step": "Ru(EtCp)2* → Ru(cyclo[C(CHCH3)CHCHCHCH])(EtCp)* + H*", "rev-vdW-DF2": [-2.03, 0.39, 10.0, 10.5, 10.9], "r²SCAN+rVV10": [-2.22, 0.37, 10.3, 10.8, 11.1], "optB88-vdW": [-1.85, 0.52, 8.6, 9.4, 10.0], "RPBE": [-0.9, 0.7, 6.8, 7.9, 8.7], "bonds_at_the_saddle": "C–H 1.45 Å", "log10_prefactor": 14.0}, {"step": "Ru(cyclo[C(CHCH3)CHCHCHCH])(EtCp)* → Ru(EtCp)* + cyclo[C(CHCH3)CHCHCHCH]*", "rev-vdW-DF2": [-0.86, 0.1, 12.1, 12.3, 12.5], "r²SCAN+rVV10": [-0.89, 0.13, 11.8, 12.1, 12.3], "optB88-vdW": [-0.93, 0.07, 12.5, 12.7, 12.8], "RPBE": [-1.11, 0.18, 11.3, 11.6, 11.9], "bonds_at_the_saddle": "Ru–C 2.59 Å", "log10_prefactor": 13.2}, {"step": "Ru(EtCp)* → Ru(cyclo[C(CHCH3)CHCHCHCH])* + H*", "rev-vdW-DF2": [-0.16, 0.72, 6.3, 7.3, 8.1], "r²SCAN+rVV10": [-0.23, 0.71, 6.4, 7.4, 8.2], "optB88-vdW": [0.09, 0.83, 5.1, 6.3, 7.2], "RPBE": [0.87, 1.09, 2.3, 4.0, 5.3], "bonds_at_the_saddle": "C–H 1.62 Å", "log10_prefactor": 13.6}, {"step": "Ru(cyclo[C(CHCH3)CHCHCHCH])* → Ru* + cyclo[C(CHCH3)CHCHCHCH]*", "rev-vdW-DF2": [-0.47, 0.45, 7.8, 8.7, 9.4], "r²SCAN+rVV10": [-0.49, 0.44, 8.0, 8.9, 9.5], "optB88-vdW": [-0.51, 0.43, 8.1, 8.9, 9.6], "RPBE": [-0.56, 0.45, 7.9, 8.8, 9.4], "bonds_at_the_saddle": "Ru–C 2.54 Å", "log10_prefactor": 12.7}, {"step": "cyclo[C(CHCH3)CHCHCHCH]* → cyclo[C(CHCH2)CHCHCHCH]* + H*", "times": "2", "rev-vdW-DF2": [-0.41, 0.56, 8.0, 8.8, 9.4], "r²SCAN+rVV10": [-0.52, 0.54, 8.2, 9.0, 9.6], "optB88-vdW": [-0.26, 0.66, 6.9, 7.9, 8.7], "RPBE": [-0.18, 0.69, 6.5, 7.6, 8.4], "bonds_at_the_saddle": "C–H 1.38 Å", "log10_prefactor": 13.7}, {"step": "cyclo[C(CHCH2)CHCHCHCH]* → cyclo[C(CHCH)CHCHCHCH]* + H*", "times": "2", "rev-vdW-DF2": [-0.18, 0.42, 9.8, 10.3, 10.7], "r²SCAN+rVV10": [-0.22, 0.42, 9.8, 10.4, 10.8], "optB88-vdW": [-0.1, 0.49, 9.0, 9.7, 10.2], "RPBE": [-0.09, 0.5, 8.9, 9.6, 10.1], "bonds_at_the_saddle": "C–H 1.59 Å", "log10_prefactor": 14.0}, {"step": "cyclo[C(CHCH)CHCHCHCH]* → cyclo[C(CHC)CHCHCHCH]* + H*", "times": "2", "rev-vdW-DF2": [-0.24, 0.36, 10.5, 11.0, 11.4], "r²SCAN+rVV10": [-0.29, 0.35, 10.5, 11.0, 11.4], "optB88-vdW": [-0.18, 0.4, 10.0, 10.6, 11.0], "RPBE": [-0.21, 0.38, 10.2, 10.8, 11.2], "bonds_at_the_saddle": "C–H 1.61 Å", "log10_prefactor": 14.1}, {"step": "cyclo[C(CHC)CHCHCHCH]* → CHCHCHC(CH)CHC*", "times": "2", "rev-vdW-DF2": [0.29, 0.95, 3.1, 4.8, 6.0], "r²SCAN+rVV10": [0.22, 1.0, 2.5, 4.3, 5.5], "optB88-vdW": [0.44, 1.01, 2.5, 4.2, 5.5], "RPBE": [0.43, 1.0, 2.5, 4.3, 5.5], "bonds_at_the_saddle": "C–C 1.99 Å", "log10_prefactor": 13.1}, {"step": "CHCHCHC(CH)CHC* → CCHCHC(CH)CHC* + H*", "times": "2", "rev-vdW-DF2": [-0.34, 0.25, 11.5, 11.8, 12.1], "r²SCAN+rVV10": [-0.38, 0.25, 11.5, 11.8, 12.1], "optB88-vdW": [-0.31, 0.27, 11.2, 11.6, 11.9], "RPBE": [-0.33, 0.25, 11.4, 11.8, 12.0], "bonds_at_the_saddle": "C–H 1.60 Å", "log10_prefactor": 14.0}, {"step": "CCHCHC(CH)CHC* → CCHCHC(C)CHC* + H*", "times": "2", "rev-vdW-DF2": [-0.23, 0.34, 10.6, 11.2, 11.6], "r²SCAN+rVV10": [-0.27, 0.39, 10.1, 10.7, 11.2], "optB88-vdW": [-0.18, 0.29, 11.2, 11.6, 12.0], "RPBE": [-0.19, 0.18, 12.4, 12.6, 12.8], "bonds_at_the_saddle": "C–H 1.61 Å", "log10_prefactor": 14.2}, {"step": "CCHCHC(C)CHC* → CCHCHCCHC* + C*", "times": "2", "rev-vdW-DF2": [-0.17, 0.99, 3.0, 4.8, 6.1], "r²SCAN+rVV10": [-0.28, 1.05, 2.4, 4.3, 5.7], "optB88-vdW": [-0.17, 0.9, 4.0, 5.6, 6.8], "RPBE": [-0.19, 0.83, 4.7, 6.3, 7.3], "bonds_at_the_saddle": "C–C 2.16 Å", "log10_prefactor": 13.5}, {"step": "CCHCHCCHC* → CCHCHC* + CHC*", "times": "2", "rev-vdW-DF2": [-0.03, 1.11, 2.3, 4.3, 5.7], "r²SCAN+rVV10": [-0.11, 1.12, 2.2, 4.2, 5.6], "optB88-vdW": [0.01, 1.16, 1.7, 3.8, 5.3], "RPBE": [-0.05, 1.13, 2.1, 4.1, 5.6], "bonds_at_the_saddle": "C–C 1.89 Å", "log10_prefactor": 14.0}, {"step": "CCHC* → CHC* + C*", "times": "4", "rev-vdW-DF2": [-0.33, 0.91, 4.3, 5.9, 7.1], "r²SCAN+rVV10": [-0.47, 0.86, 4.7, 6.3, 7.4], "optB88-vdW": [-0.3, 0.95, 3.9, 5.6, 6.8], "RPBE": [-0.27, 0.96, 3.7, 5.5, 6.7], "bonds_at_the_saddle": "C–C 1.90 Å", "log10_prefactor": 13.9}, {"step": "CHC* → CH* + C*", "times": "6", "rev-vdW-DF2": [-0.3, 1.04, 2.1, 3.9, 5.3], "r²SCAN+rVV10": [-0.41, 1.07, 1.8, 3.7, 5.1], "optB88-vdW": [-0.32, 1.03, 2.2, 4.0, 5.4], "RPBE": [-0.26, 1.05, 2.0, 3.9, 5.2], "bonds_at_the_saddle": "C–C 2.12 Å", "log10_prefactor": 13.1}, {"step": "CH* → C* + H*", "times": "6", "rev-vdW-DF2": [0.05, 0.84, 5.2, 6.6, 7.6], "r²SCAN+rVV10": [-0.04, 0.82, 5.4, 6.8, 7.8], "optB88-vdW": [0.11, 0.9, 4.6, 6.1, 7.2], "RPBE": [0.12, 0.9, 4.7, 6.2, 7.2], "bonds_at_the_saddle": "C–H 1.62 Å", "log10_prefactor": 14.1}, {"step": "CCHC* + H* → CHCHC*", "times": "18", "rev-vdW-DF2": [-0.09, 0.56, 7.3, 8.3, 9.1], "r²SCAN+rVV10": [-0.06, 0.6, 6.9, 8.0, 8.8], "optB88-vdW": [-0.17, 0.56, 7.3, 8.4, 9.1], "RPBE": [-0.14, 0.56, 7.3, 8.4, 9.1], "bonds_at_the_saddle": "C–H 1.67 Å", "log10_prefactor": 13.3}, {"step": "CHCHC* + C* → CCHCHC*", "times": "18", "rev-vdW-DF2": [-0.28, 1.02, 2.0, 3.9, 5.3], "r²SCAN+rVV10": [-0.14, 1.16, 0.5, 2.7, 4.2], "optB88-vdW": [-0.3, 1.04, 1.8, 3.8, 5.1], "RPBE": [-0.34, 1.01, 2.1, 4.0, 5.4], "bonds_at_the_saddle": "C–C 2.00 Å", "log10_prefactor": 12.9}, {"step": "Ru* → Ru(s)", "reaction_energy_eV": {"rev-vdW-DF2": -1.34, "r²SCAN+rVV10": -1.37, "optB88-vdW": -1.26, "RPBE": -1.24}}]}, {"dose": "CH3CH(CH3)OH", "sum": "1/3 CH3CH(CH3)OH(g) + 20 CCHCHC* → 1/3 CH3C(CH3)O(g) + 14/3 CH3CCH(g) + 22 CCHC*", "steps": [{"step": "CH3CH(CH3)OH(g) → CH3CH(CH3)OH*", "times": "1/3", "rev-vdW-DF2": [-0.91, 0.0, 5.0, 5.0, 4.9], "r²SCAN+rVV10": [-1.1, 0.0, 5.0, 5.0, 4.9], "optB88-vdW": [-0.97, 0.0, 5.0, 5.0, 4.9], "RPBE": [-0.02, 0.0, 1.2, 1.4, 1.5]}, {"step": "CH3CH(CH3)OH* → CH3CH(CH3)O* + H*", "times": "1/3", "rev-vdW-DF2": [-0.79, 0.7, 7.7, 8.6, 9.2], "r²SCAN+rVV10": [-0.89, 0.75, 7.1, 8.1, 8.8], "optB88-vdW": [-0.75, 0.75, 7.1, 8.1, 8.8], "RPBE": [-0.51, 0.87, 5.8, 7.1, 7.9], "bonds_at_the_saddle": "O–H 1.43 Å", "log10_prefactor": 14.7}, {"step": "CH3CH(CH3)O* → CH3C(CH3)O* + H*", "times": "1/3", "rev-vdW-DF2": [0.11, 0.77, 6.4, 7.6, 8.4], "r²SCAN+rVV10": [0.09, 0.79, 6.2, 7.4, 8.3], "optB88-vdW": [0.22, 0.86, 5.4, 6.8, 7.7], "RPBE": [0.39, 0.96, 4.4, 5.9, 7.0], "bonds_at_the_saddle": "C–H 1.60 Å", "log10_prefactor": 14.3}, {"step": "CH3C(CH3)O* → CH3C(CH3)O(g)", "times": "1/3", "rev-vdW-DF2": [1.09, 1.09, 7.0, 8.9, 10.3], "r²SCAN+rVV10": [1.31, 1.31, 4.6, 7.0, 8.6], "optB88-vdW": [1.08, 1.08, 7.1, 9.0, 10.3], "RPBE": [-0.22, 0.0, 13.0, 13.1, 13.1], "log10_prefactor": 18.5}, {"step": "CCHCHC* → CHCHC* + C*", "times": "20", "rev-vdW-DF2": [0.28, 1.3, -0.4, 1.9, 3.6], "r²SCAN+rVV10": [0.14, 1.3, -0.4, 2.0, 3.6], "optB88-vdW": [0.3, 1.33, -0.7, 1.7, 3.4], "RPBE": [0.34, 1.35, -1.0, 1.5, 3.2], "bonds_at_the_saddle": "C–C 2.00 Å", "log10_prefactor": 13.4}, {"step": "CHCHC* → CCHC* + H*", "times": "20", "rev-vdW-DF2": [0.09, 0.65, 7.6, 8.6, 9.3], "r²SCAN+rVV10": [0.06, 0.66, 7.5, 8.5, 9.2], "optB88-vdW": [0.17, 0.73, 6.7, 7.9, 8.7], "RPBE": [0.14, 0.7, 7.0, 8.1, 8.9], "bonds_at_the_saddle": "C–H 1.67 Å", "log10_prefactor": 14.3}, {"step": "C* + H* → CH*", "times": "20/3", "rev-vdW-DF2": [-0.05, 0.79, 4.9, 6.4, 7.5], "r²SCAN+rVV10": [0.04, 0.86, 4.2, 5.8, 7.0], "optB88-vdW": [-0.11, 0.79, 5.0, 6.4, 7.5], "RPBE": [-0.12, 0.78, 5.1, 6.6, 7.6], "bonds_at_the_saddle": "C–H 1.62 Å", "log10_prefactor": 13.4}, {"step": "CH* + C* → CHC*", "times": "20/3", "rev-vdW-DF2": [0.3, 1.35, -1.4, 1.1, 2.9], "r²SCAN+rVV10": [0.41, 1.48, -2.8, 0.0, 1.9], "optB88-vdW": [0.32, 1.36, -1.5, 1.1, 2.8], "RPBE": [0.26, 1.31, -0.9, 1.5, 3.2], "bonds_at_the_saddle": "C–C 2.12 Å", "log10_prefactor": 13.0}, {"step": "CHC* + H* → CH2C*", "times": "14/3", "rev-vdW-DF2": [0.1, 0.9, 3.8, 5.4, 6.6], "r²SCAN+rVV10": [0.18, 0.94, 3.3, 5.1, 6.3], "optB88-vdW": [-0.03, 0.91, 3.7, 5.4, 6.6], "RPBE": [-0.05, 0.89, 3.9, 5.6, 6.8], "bonds_at_the_saddle": "C–H 1.48 Å", "log10_prefactor": 13.4}, {"step": "CH2C* + H* → CH3C*", "times": "14/3", "rev-vdW-DF2": [0.1, 0.57, 6.9, 8.0, 8.8], "r²SCAN+rVV10": [0.18, 0.6, 6.6, 7.7, 8.6], "optB88-vdW": [0.01, 0.58, 6.8, 8.0, 8.7], "RPBE": [-0.08, 0.55, 7.1, 8.1, 8.9], "bonds_at_the_saddle": "C–H 1.61 Å", "log10_prefactor": 13.0}, {"step": "CH3C* + C* → CH3CC*", "times": "14/3", "rev-vdW-DF2": [0.33, 1.29, -0.9, 1.4, 3.1], "r²SCAN+rVV10": [0.43, 1.41, -2.2, 0.4, 2.2], "optB88-vdW": [0.35, 1.3, -1.1, 1.3, 3.0], "RPBE": [0.28, 1.24, -0.5, 1.8, 3.4], "bonds_at_the_saddle": "C–C 2.07 Å", "log10_prefactor": 12.7}, {"step": "CH3CC* + H* → CH3CCH*", "times": "14/3", "rev-vdW-DF2": [0.12, 0.76, 5.4, 6.8, 7.8], "r²SCAN+rVV10": [0.2, 0.81, 4.8, 6.3, 7.4], "optB88-vdW": [0.07, 0.75, 5.4, 6.8, 7.8], "RPBE": [0.08, 0.75, 5.5, 6.9, 7.9], "bonds_at_the_saddle": "C–H 1.59 Å", "log10_prefactor": 13.5}, {"step": "CH3CCH* → CH3CCH(g)", "times": "14/3", "rev-vdW-DF2": [3.1, 3.1, -15.6, -9.9, -5.9], "r²SCAN+rVV10": [3.38, 3.38, -18.5, -12.3, -8.0], "optB88-vdW": [2.91, 2.91, -13.5, -8.2, -4.5], "RPBE": [2.11, 2.11, -5.0, -1.2, 1.5], "log10_prefactor": 17.4}, {"step": "CHC* + C* → CCHC*", "times": "2", "rev-vdW-DF2": [0.33, 1.23, 0.0, 2.3, 3.9], "r²SCAN+rVV10": [0.47, 1.34, -1.1, 1.4, 3.1], "optB88-vdW": [0.3, 1.25, -0.1, 2.2, 3.8], "RPBE": [0.27, 1.23, 0.1, 2.3, 3.9], "bonds_at_the_saddle": "C–C 1.90 Å", "log10_prefactor": 13.1}]}]}, "competing_reactions": {"fastest_steps_of_each_reactant_and_ligand": {"Ru(EtCp)2*": [{"step": "Ru(EtCp)2* → Ru(cyclo[C(CHCH3)CHCHCHCH])(EtCp)* + H*", "values": "as above"}, {"step": "Ru(EtCp)2* → Ru(EtCp)2(g)", "rev-vdW-DF2": [1.45, 1.45, 2.1, 4.8, 6.7], "r²SCAN+rVV10": [1.83, 1.83, -1.9, 1.5, 3.8], "optB88-vdW": [1.45, 1.45, 2.1, 4.8, 6.6], "RPBE": [-0.58, 0.0, 13.0, 13.1, 13.1], "log10_prefactor": 17.6}, {"step": "Ru(EtCp)2* → Ru(EtCp)* + (EtCp)*", "rev-vdW-DF2": [-2.26, 1.25, 0.6, 2.7, 4.2], "r²SCAN+rVV10": [-2.43, 1.25, 0.6, 2.8, 4.3], "optB88-vdW": [-2.22, 1.31, 0.0, 2.2, 3.8], "RPBE": [-1.53, 1.61, -3.2, -0.4, 1.6], "bonds_at_the_saddle": "Ru–C 2.23 Å", "log10_prefactor": 13.7}], "CH3CH(CH3)OH*": [{"step": "CH3CH(CH3)OH* → CH3CH(CH3)OH(g)", "rev-vdW-DF2": [0.91, 0.91, 7.3, 8.9, 9.9], "r²SCAN+rVV10": [1.1, 1.1, 5.3, 7.2, 8.5], "optB88-vdW": [0.97, 0.97, 6.7, 8.4, 9.5], "RPBE": [0.02, 0.02, 13.0, 13.1, 13.1], "log10_prefactor": 16.9}, {"step": "CH3CH(CH3)OH* → CH3CH(CH3)O* + H*", "values": "as above"}, {"step": "CH3CH(CH3)OH* → CH3CH(CH2)OH* + H*", "rev-vdW-DF2": [-0.24, 0.6, 7.2, 8.1, 8.7], "r²SCAN+rVV10": [-0.37, 0.57, 7.5, 8.3, 8.9], "optB88-vdW": [-0.09, 0.71, 6.0, 7.1, 7.9], "RPBE": [0.12, 0.86, 4.4, 5.7, 6.7], "bonds_at_the_saddle": "C–H 1.52 Å", "log10_prefactor": 13.3}], "(EtCp)*": [{"step": "(EtCp)* → cyclo[C(CHCH3)CHCHCHCH]* + H*", "rev-vdW-DF2": [-0.63, 0.17, 12.1, 12.3, 12.4], "r²SCAN+rVV10": [-0.68, 0.17, 12.1, 12.2, 12.4], "optB88-vdW": [-0.57, 0.24, 11.4, 11.7, 11.9], "RPBE": [-0.48, 0.24, 11.3, 11.6, 11.8], "bonds_at_the_saddle": "C–H 1.46 Å", "log10_prefactor": 13.7}]}, "the_precursor_alone": {"about": "One dose and purge of the precursor on the clean face at 400 °C, in rev-vdW-DF2's simulation.", "gases_given_off_less_taken_up_per_nm2": {"H2(g)": 7.3, "Ru(EtCp)2(g)": -1.3}, "left_on_each_nm2": {"CCHCHC*": 2.7, "CCHCHC(C)CHC*": 0.63, "CCHC*": 0.59, "CCHCHCCHC*": 0.1}, "one_of_its_routes": "Ru(EtCp)2(g) → Ru(s) + 2 CCHCHC(C)CHC* + 6 H2(g)", "steps": [{"step": "Ru(EtCp)2(g) → Ru(EtCp)2*", "values": "as above"}, {"step": "Ru(EtCp)2* → Ru(cyclo[C(CHCH3)CHCHCHCH])(EtCp)* + H*", "values": "as above"}, {"step": "Ru(cyclo[C(CHCH3)CHCHCHCH])(EtCp)* → Ru(EtCp)* + cyclo[C(CHCH3)CHCHCHCH]*", "values": "as above"}, {"step": "Ru(EtCp)* → Ru(cyclo[C(CHCH3)CHCHCHCH])* + H*", "values": "as above"}, {"step": "Ru(cyclo[C(CHCH3)CHCHCHCH])* → Ru* + cyclo[C(CHCH3)CHCHCHCH]*", "values": "as above"}, {"step": "cyclo[C(CHCH3)CHCHCHCH]* → cyclo[C(CHCH2)CHCHCHCH]* + H*", "times": "2", "values": "as above"}, {"step": "cyclo[C(CHCH2)CHCHCHCH]* → cyclo[C(CHCH)CHCHCHCH]* + H*", "times": "2", "values": "as above"}, {"step": "cyclo[C(CHCH)CHCHCHCH]* → cyclo[C(CHC)CHCHCHCH]* + H*", "times": "2", "values": "as above"}, {"step": "cyclo[C(CHC)CHCHCHCH]* → CHCHCHC(CH)CHC*", "times": "2", "values": "as above"}, {"step": "CHCHCHC(CH)CHC* → CCHCHC(CH)CHC* + H*", "times": "2", "values": "as above"}, {"step": "CCHCHC(CH)CHC* → CCHCHC(C)CHC* + H*", "times": "2", "values": "as above"}, {"step": "2 H* → H2*, with no saddle by assumption", "times": "6", "note": "Many starts of H2* fell apart as they relaxed on the learned potential PET-MAD, so the simulation lets it split and rejoin with no saddle, beside any path that has one. DFT didn't test that.", "reaction_energy_eV": {"rev-vdW-DF2": 0.71, "r²SCAN+rVV10": 0.77, "optB88-vdW": 0.67, "RPBE": 0.66}}, {"step": "H2* → H2(g)", "times": "6", "rev-vdW-DF2": [0.52, 0.52, 9.1, 9.9, 10.5], "r²SCAN+rVV10": [0.69, 0.69, 7.3, 8.5, 9.3], "optB88-vdW": [0.44, 0.44, 9.9, 10.6, 11.1], "RPBE": [0.28, 0.28, 11.6, 12.0, 12.3], "log10_prefactor": 14.5}, {"step": "Ru* → Ru(s)", "values": "as above"}]}, "by_thermodynamics": {"about": "Each reactant's most favourable overall reaction by itself or with the film, whatever its rate, among the calculated solids and this network's gases, by rev-vdW-DF2's free energy at 300 °C.", "Ru(EtCp)2": {"reaction": "Ru(EtCp)2(g) → Ru(s) + 19/2 C(s) + 9/2 CH4(g)", "electronic energy, and free energy at 200, 300 and 400 °C with each gas at 1 bar, in eV": {"rev-vdW-DF2": [-4.77, -7.06, -7.48, -7.89], "r²SCAN+rVV10": [-4.83, -7.13, -7.55, -7.95], "optB88-vdW": [-4.96, -7.26, -7.68, -8.08], "RPBE": [-3.83, -6.12, -6.54, -6.95]}, "agreement": "The functionals agree on the sign at 300 °C, where they differ by up to 1.14 eV, or 16% of its mean size."}, "CH3CH(CH3)OH": {"reaction": "CH3CH(CH3)OH(g) → 1/2 C(s) + 1/2 CO2(g) + 2 CH4(g)", "electronic energy, and free energy at 200, 300 and 400 °C with each gas at 1 bar, in eV": {"rev-vdW-DF2": [-0.65, -1.7, -1.89, -2.07], "r²SCAN+rVV10": [-0.63, -1.68, -1.87, -2.05], "optB88-vdW": [-0.7, -1.75, -1.94, -2.12], "RPBE": [-0.94, -1.99, -2.18, -2.36]}, "agreement": "The functionals agree on the sign at 300 °C, where they differ by up to 0.31 eV, or 16% of its mean size."}}, "decomposition_in_the_gas": {"method": "Single points in Gaussian bases in our DFT code, on PBE0-D3(BJ) structures, for the single steps that a search with the learned potential OrbMol-v2 found likeliest. Saddles have transition-state theory's rates, and bonds that break without one a ceiling, from rejoining at every collision. The rates are for 10 Pa of the vapour in 100 Pa of N2, and are forward ones alone, so less is lost where the products rejoin. Surfaces, chains and routes of several steps aren't counted, and can be far faster. Against 5 measured rates of silanes' and aluminium alkyls' eliminations at high pressure, the rates were off by a mean factor of 18.1 in ωB97M-V, 19.8 in PBE0-D3(BJ) and 86.0 in r²SCAN-D4. As free-energy barriers, in ωB97M-V, 8 differences between them of over 0.2 eV (0.68 on average) were 29% off, and 100% had the right sign. So ωB97M-V missed our pass mark (tenfold, with differences under 50% off and 85% right in sign). No transition metal's rate was checked, nor the slowing at low pressure. These rates aren't in the simulation.", "Ru(EtCp)2": {"fastest_at_400_°C": "Ru(EtCp)2 → Ru(cyclo[C(CH2)CHCHCHCH])(EtCp) + CH3", "log10 of a ceiling on the calculated channels' forward rate per second at 200, 300 and 400 °C": {"ωB97M-V": [-18.3, -11.7, -7.0], "PBE0-D3(BJ)": [-16.8, -10.4, -5.9], "r²SCAN-D4": [-13.3, -7.5, -3.5], "ωB97M(2)": [-18.6, -11.9, -7.2], "CCSD(T)": [-17.8, -11.2, -6.6]}}, "CH3CH(CH3)OH": {"fastest_at_400_°C": "CH3CH(CH3)OH → CH3CHCH2 + H2O", "log10 of the calculated channels' forward rate per second at 200, 300 and 400 °C": {"ωB97M-V": [-16.1, -10.9, -7.3], "PBE0-D3(BJ)": [-15.7, -10.5, -6.9], "r²SCAN-D4": [-14.0, -9.2, -5.6], "ωB97M(2)": [-16.6, -11.3, -7.6], "CCSD(T)": [-16.9, -11.6, -7.8]}}}}, "simulated_growth": {"about": "Simulated every 25 °C. Growth is the metal's atoms a nm² in the last cycle, and counts from 0.15. It's unlimited, as in chemical vapour deposition, if it's over 30 or if a dose of the precursor by itself still deposits over a quarter as much after 200 to 1,900 s of it, on the shared steps, which lack any traps or routes that this cycle's add. That deposit may then still be changing, by tenfold or more. What one reactant deposits otherwise is named at about that share, and etching is a net loss of the metal. Such rates assume an endless supply of gas. Self-limited growth needn't be saturated, since the cycle may clear the residues that stop a reactant by itself. A window is where growth is self-limited, the metal's share of the deposit is within 9 at.% of the film's, the precursor doesn't go on depositing with its residues, and no foreign solid is named. One is named only if it's favoured at the end of every dose (in unlimited growth, of the precursor's), among the elements and the incomplete set of compounds, nearly all binary, that were calculated. The face also has to hold over one atom a nm² of each of its foreign elements, even if only in whole ligands, so a solid may be favoured within a window too. Of several, the one that gains most for each of its atoms is named, though another may be more stable. All four functionals put every checked deposition from a halide, a carbonyl or RuO4 too far uphill, by about half of its enthalpy's mean size, so a lack of growth, or etching, may be false even where they agree.", "doubt": "The precursor's carbon has no sink in the model's main runs, so any that stays shuts the face, and limits the growth by assumption. A lack of deposition by the precursor alone, or a window's upper end, is therefore no sign that it's stable. In the other limit, if its carbon can also become graphite with no barrier, which may be too easy, the precursor alone first goes on depositing at 250 °C in rev-vdW-DF2. Only bare C atoms and chains become graphite, so any other fragments can jam the face, and delay that by over 100 K.", "rev-vdW-DF2": {"outcomes": {"50 to 650 °C": "no growth of Ru, with solid C favoured"}, "°C": [100, 150, 200, 250, 300, 350, 400], "Ru in a cycle": [0, 0, 0, 0, 0, 0, 0], "Ru from the precursor alone, with no sink for its carbon": [0, 0, 0, 0, 0, 0, 0], "Ru from the precursor alone, if its residues can form solids, and its carbon graphite, with no barrier": [0, 0, 0, 1.8, 3.1, 43, 700], "C left in broken ligands by its first dose": [18, 18, 18, 18, 18, 18, 18], "at_400_°C_where_the_cycles_give_no_growth": {"left_on_each_nm2": {"CCHCHC*": 1.7, "CCHCHC(C)CHC*": 1.4, "CCHC*": 0.51, "O*": 0.079}, "most_limiting_step": "The face is still slowly filling with C, of which the doses remove less than they bring."}}, "r²SCAN+rVV10": {"outcomes": {"50 to 650 °C": "no growth of Ru, with solid C favoured"}, "°C": [100, 150, 200, 250, 300, 350, 400], "Ru in a cycle": [0, 0, 0, 0, 0, 0, 0], "Ru from the precursor alone, with no sink for its carbon": [0, 0, 0, 0, 0, 0, 0], "Ru from the precursor alone, if its residues can form solids, and its carbon graphite, with no barrier": [0, 0, 0, 1.6, 1.9, 4.8, 87], "C left in broken ligands by its first dose": [20, 19, 19, 19, 18, 18, 18], "at_400_°C_where_the_cycles_give_no_growth": {"left_on_each_nm2": {"CCHCHC*": 2.4, "CCHCHC(C)CHC*": 0.99, "CCHC*": 0.44, "O*": 0.16}, "most_limiting_step": "The face is still slowly filling with C, of which the doses remove less than they bring."}}, "optB88-vdW": {"outcomes": {"50 to 650 °C": "no growth of Ru, with solid C favoured"}, "°C": [100, 150, 200, 250, 300, 350, 400], "Ru in a cycle": [0, 0, 0, 0, 0, 0, 0], "Ru from the precursor alone, with no sink for its carbon": [0, 0, 0, 0, 0, 0, 0], "Ru from the precursor alone, if its residues can form solids, and its carbon graphite, with no barrier": [0, 0, 0, 1.9, 3.5, 43, 640], "C left in broken ligands by its first dose": [18, 18, 18, 18, 17, 17, 15], "at_400_°C_where_the_cycles_give_no_growth": {"left_on_each_nm2": {"CCHCHC*": 1.7, "CCHCHC(C)CHC*": 1.5, "O*": 0.67, "CCHC*": 0.36}, "most_limiting_step": "None was found within a few cycles, but making C* + O* → CO* ten times faster both ways helps later. Over the last 20 of 200 more cycles the mean growth is 0.00011 with that haste, and 3.4e-05 without. No other step was followed so long."}}, "RPBE": {"outcomes": {"50 to 625 °C": "no growth of Ru", "650 °C": "no growth of Ru, with solid C favoured"}, "°C": [100, 150, 200, 250, 300, 350, 400], "Ru in a cycle": [0, 0, 0, 0, 0, 0, 0], "Ru from the precursor alone, with no sink for its carbon": [0, 0, 0, 0, 0, 0, 0], "Ru from the precursor alone, if its residues can form solids, and its carbon graphite, with no barrier": [0, 0, 0, 0, 0, 0, 0], "C left in broken ligands by its first dose": [0, 0, 0, 0, 0, 0, 0], "at_400_°C_where_the_cycles_give_no_growth": {"left_on_each_nm2": {"C*": 0.054}}}, "rev-vdW-DF2, if every adsorbate crowds every other": {"50 to 650 °C": "no growth of Ru, with solid C favoured"}}, "one_simulated_cycle": {"about": "Cycle 100 of rev-vdW-DF2's simulation at 400 °C, on each nm². Only the largest amounts are given.", "doses": [{"dose": "Ru(EtCp)2", "gases_given_off_less_taken_up": {"H2(g)": 0.0076}, "left_after_its_purge": {"CCHCHC*": 1.7, "CCHCHC(C)CHC*": 1.4, "CCHC*": 0.53, "O*": 0.079, "CCHCHCCHC*": 0.07}}, {"dose": "CH3CH(CH3)OH", "gases_given_off_less_taken_up": {"CH3CH(CH3)OH(g)": -0.025, "H2(g)": 0.019, "CH3C(CH3)O(g)": 0.015, "CH3C(CH2)OH(g)": 0.01}, "left_after_its_purge": {"CCHCHC*": 1.7, "CCHCHC(C)CHC*": 1.4, "CCHC*": 0.51, "O*": 0.079, "CCHCHCCHC*": 0.072}}]}, "simulated_window_up_to_400_°C": {"rev-vdW-DF2": "none", "r²SCAN+rVV10": "none", "optB88-vdW": "none", "RPBE": "none", "agreement": "No functional has one.", "rev-vdW-DF2, if every adsorbate crowds every other": "none"}}